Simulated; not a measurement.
{"formula": "Mg2Cu2Al3", "space_group": "C2/m", "property": "plasma frequency and Fermi velocity", "method": {"name": "r²SCAN", "program": "The DFT code and BoltzTraP2 26.3.1", "known_error": "In our tests on 28 metals, its plasma frequencies missed the measured ones by 13% in the median and were mostly too high, most of all in the magnets Fe and FeSn, at 1.7 and 2.6 times the measured."}, "notes": ["BoltzTraP2 interpolated the bands from 523 irreducible k-points. The sums over the Fermi surface are at 300 K, without spin–orbit coupling. The plasma frequency is Drude's, unscreened. All electrons are taken to have one mean free path λ, which isn't calculated. Correlations that make electrons heavier are left out."], "structure": {"cell": {"a": 9.391, "b": 4.043, "c": 6.652, "beta": 115.9}, "sites": [["Mg", "4i", 0.3509, 0, 0.2117], ["Cu", "4i", 0.3691, 0, 0.8005], ["Al", "2a", 0, 0, 0], ["Al", "4i", 0.1297, 0, 0.4451]], "relaxed_in": "r²SCAN", "starting_structure": "a calculated one from the Alexandria database"}, "values": {"plasma_frequency_eV": 6.54, "rms_fermi_velocity_1e5_m_per_s": 10.2, "resistivity_times_mean_free_path_1e-16_ohm_m2": 12.4, "lowest_plasma_frequency_eV": 5.84, "highest_plasma_frequency_eV": 6.89, "resistivity_times_mean_free_path_along_best_axis_1e-16_ohm_m2": 11.3, "resistivity_times_mean_free_path_along_worst_axis_1e-16_ohm_m2": 15.6}, "ground_state": {"method": "r²SCAN", "program": "dft", "energy_above_hull_meV_per_atom": 28, "magnetic_order": "none"}, "notes_on_the_results": {"notes": ["The plasma frequency is 6.89 eV at 13° from c, 6.83 along b and 5.84 at 13° from the normal to the bc plane, with a root mean square of 6.54. On their own k-mesh, these sums have 0.25 states per eV and atom at the Fermi level.", "The resistivity times λ is 15.6 × 10⁻¹⁶ Ω m² at 16° from the normal to the bc plane and 11.3 across that direction, with a harmonic mean of 12.4."]}, "run_times": {"this_property": ["r²SCAN single point with band energies, 3 runs (7 atoms, 400 k-points): from 8 s (bands at 202 k-points) to 13 s (bands at 523 k-points) on 16 vCPUs (AMD EPYC), summing to 30 s.", "BoltzTraP2, band interpolation and Boltzmann transport, 2 runs (7 atoms, 5 bands): 9 s (202 irreducible k-points) and 12 s (523 irreducible k-points) on 4 vCPUs (AMD EPYC).", "Together these used 9.4 vCPU-minutes."]}}